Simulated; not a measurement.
{"step": "N(CH3)3* → CH3N(CH2)CH3* + H*", "face": "RuAl(110)", "about": "Part of a network of reactions for the thermal atomic layer deposition of RuAl on itself. The slab was cut from the crystal at rev-vdW-DF2's lattice (a = 2.993 Å), and is 6.3 Å thick, with its lowest 50% of atoms held and Al and Ru outermost. In rev-vdW-DF2 its surface energy is 42% above that of the lowest face that was tried, (100), at chemical potentials midway between those of the film's equilibria with its two neighbouring solids. In rev-vdW-DF2's tests of this slab with Cl, CO and an adatom, a finer k-mesh than the energies' moved an energy of adsorption by up to 0.007 eV (0.4%), a wider cell (where the site was the same) by 0.01 eV (0.6%), and more held layers by 0.05 eV (2.7%), where the percentages are of those energies' mean size. The clean slab has no moment in rev-vdW-DF2, but r²SCAN+rVV10 has a magnetic state that is 1 meV an atom lower, which isn't used.", "method": "Plane-wave PAW DFT in our DFT code. rev-vdW-DF2 made the structures and vibrations, from starts that learned potentials proposed, and r²SCAN+rVV10, optB88-vdW and RPBE are single points on those structures. optB88-vdW is close kin to rev-vdW-DF2, so their agreement shows little, and RPBE has no dispersion, so it binds large fragments too weakly. A star marks what is adsorbed. Each fragment is alone in its cell on a clean face, where a film that grows is crowded and rough. Energies are electronic, with no zero-point energy unless they say so. The slab is Al32Ru32, with its lowest 32 atoms held, in a cell of 1.01 nm² by 25 Å, with a dipole correction. Its k-mesh is 2×2 shifted for structures and 3×3 for energies, which are extrapolated from a Gaussian smearing of 0.2 eV. Each energy had a search for lower electronic states. rev-vdW-DF2's also tested for a magnet, and the other methods have spin only where it found one. Wavenumbers are with the slab held still, so by the reduced mass the stretch of a bond to one of its atoms is too low, by up to about half where that atom is much the lighter. Reactants and products are each at their lowest found, and apart, from runs that aren't among those timed here. Free molecules and solids were relaxed in rev-vdW-DF2 too, in cells and meshes of their own, and each method has one cutoff for them and the slab. Atoms count as bonded within 1.22 times the sum of their covalent radii plus 0.1 Å, and hollows of different stacking aren't told apart.", "search": "The learned potential PET-MAD began 18 scans and 40 guesses with the bonds half made, and refined the lowest, which it also tried at 24 other places. Another learned potential climbed from 32 copies of the lowest tops. DFT tried 2 of the lowest paths, and a lower one may exist. Moves between sites and conformers are taken to be faster than the step. One calculator jumped between all these structures, which is the likely cause of any warning on its trajectory's energy.", "known_errors": ["Against 15 barriers of small molecules on Ru, Rh, Ir and NiAl, derived from measurements (three are those of functionals that match molecular beams, one of them RPBE), the mean absolute error was 0.41 eV (46% of the mean size) in rev-vdW-DF2, 0.50 (55%) in r²SCAN+rVV10, 0.35 (39%) in optB88-vdW and 0.16 (18%) in RPBE. On average rev-vdW-DF2 put the 7 from the gas 0.56 eV (77%) too low, the 5 splittings on the surface 0.29 eV (31%) too low and the 3 recombinations 0.28 eV (22%) too high. In rev-vdW-DF2, 29 differences between them of over 0.2 eV (0.87 on average) were 58% off, and 86% had the right sign. So rev-vdW-DF2 missed our pass mark (0.2 eV and 25%, with differences under 50% off and 85% right in sign). RPBE met it. Trends between faces are barely tested. No measured case had a halogen, a precursor or a large ligand, or was on Mo or a silicide.", "A random 162 steps were searched again on PET-MAD alone, about three times as hard and from another seed. In rev-vdW-DF2 its top was over 0.1 eV lower (about 14% of a typical barrier) in 24, and that much higher in 11. Only 10 of the lower ones were converged saddles that lead to the products, and those were at most 0.5 eV lower.", "As a test of the program alone, VASP made r²SCAN+rVV10 single points on the same structures for 1099 steps of smaller fragments without spin. Its barriers differed from our DFT code's by a mean 0.004 eV (0.6% of their mean size), and by at most 0.03."], "outcome": "The top is a saddle that was converged on DFT's forces, with a negative curvature along its mode. DFT relaxations from its two sides gave the structures before and after it. Those could stop at 0.05 eV/Å, so either may be a shelf and no true minimum.", "top_above_the_reactants_eV": {"rev-vdW-DF2": 0.6, "r²SCAN+rVV10": 0.58, "optB88-vdW": 0.71, "RPBE": 0.77, "range": "0.19 eV, 29% of their mean size (0.13 eV without RPBE)"}, "top_above_the_free_molecule_eV": {"rev-vdW-DF2": -0.51, "r²SCAN+rVV10": -0.67, "optB88-vdW": -0.45, "RPBE": 0.63, "range": "1.30 eV, 230% of their mean size (0.22 eV without RPBE)", "signs": "differ, but only by RPBE's"}, "reaction_energy_eV": {"rev-vdW-DF2": -0.24, "r²SCAN+rVV10": -0.4, "optB88-vdW": -0.07, "RPBE": -0.03, "range": "0.37 eV, 200% of their mean size (0.33 eV without RPBE)", "signs": "too near zero to tell"}, "rates": {"about": "By transition-state theory, at kT/h over the highest in free energy of the top and the two sides, with no tunnelling, diffusion or count of equivalent paths. Where two fragments meet, a constant is per site, and is to be multiplied by both coverages. The adsorbate's atoms vibrate harmonically on a rigid slab, with imaginary modes and those under 50 cm⁻¹ raised to that, which understates the entropy of what is loosely bound.", "°C": [200, 300, 400], "forward": {"rev-vdW-DF2_zero_point_change_to_the_top_eV": -0.16, "rev-vdW-DF2_prefactor_over_the_top_at_300_°C_per_s": "2.4e+12", "log10_rate_constant_per_s": {"rev-vdW-DF2": [7.7, 8.6, 9.2], "r²SCAN+rVV10": [7.8, 8.7, 9.3], "optB88-vdW": [6.5, 7.6, 8.3], "RPBE": [5.9, 7.1, 7.9], "range": [1.9, 1.6, 1.4], "range_without_RPBE": [1.3, 1.1, 1.0]}}, "backward": {"rev-vdW-DF2_zero_point_change_to_the_top_eV": 0.03, "rev-vdW-DF2_prefactor_over_the_top_at_300_°C_per_s": "6.8e+12", "log10_rate_constant_per_s": {"rev-vdW-DF2": [3.6, 5.2, 6.4], "r²SCAN+rVV10": [2.0, 4.0, 5.3], "optB88-vdW": [4.2, 5.7, 6.8], "RPBE": [4.0, 5.6, 6.7], "range": [2.2, 1.7, 1.5], "range_without_RPBE": [2.2, 1.7, 1.5]}}, "from_the_gas": {"about": "Of an ideal gas that is trapped at every collision, and then either leaves or takes this step, on 15 sites a nm².", "collisions_per_site_and_s_at_10_Pa": [11000.0, 9500.0, 8800.0], "log10_chance_per_collision": {"rev-vdW-DF2": [0.0, -0.1, -0.3], "r²SCAN+rVV10": [0.0, 0.0, 0.0], "optB88-vdW": [0.0, -0.2, -0.6], "RPBE": [-10.6, -9.4, -8.5], "range": [10.6, 9.4, 8.5], "range_without_RPBE": [0.0, 0.2, 0.6]}}}, "in_rev-vdW-DF2": {"apart": {"N(CH3)3*": "N to 1 Ru", "CH3N(CH2)CH3*": "C to 1 Al and 2 Ru; N to 1 Ru", "H*": "H to 2 Ru"}, "along_the_path": {"before": {"eV_against_the_top_on_the_structures_mesh": -0.61, "parting_C10–H13_Å": 1.1, "bonded": "N to 1 Ru"}, "top": {"eV_against_the_top_on_the_structures_mesh": 0.0, "parting_C10–H13_Å": 1.5, "bonded": "N to 1 Ru; C to 1 Ru; H to 1 Ru"}, "after": {"eV_against_the_top_on_the_structures_mesh": -0.94, "parting_C10–H13_Å": 2.66, "bonded": "N to 1 Ru; C to 1 Ru; H to 2 Ru"}}, "at_the_top": {"bonds_to_the_slab_Å": {"N5–Ru(s)": [2.27], "C10–Ru(s)": [2.27], "H13–Ru(s)": [1.66]}, "own_bonds_Å": {"C1–N5": 1.49, "N5–C6": 1.49, "N5–C10": 1.5}, "bader_charge_e": -0.12, "bader_charges_e": {"C1": 0.28, "N5": -0.9, "C6": 0.29, "C10": 0.12}, "work_function_eV": {"clean": 4.91, "with_it": 3.9}, "d_band_centre_of_the_bonded_atoms_when_clean_eV": -0.83, "largest_move_of_a_slab_atom_Å": 0.18, "wavenumbers_cm-1": "915i 66 108 124 205 217 281 309 325 387 437 458 580 740 811 929 978 1063 1079 1147 1186 1204 1246 1382 1397 1417 1420 1431 1441 1442 1923 2887 2895 2902 2977 2987 3024 3030 3033", "structure_Å": "C1 0.00 0.00 3.09; H2 -0.18 -0.33 4.14; H3 0.70 0.85 3.08; H4 -0.95 0.32 2.64; N5 0.58 -1.12 2.31; C6 1.83 -1.54 3.00; H7 2.56 -0.72 2.96; H8 2.26 -2.42 2.51; H9 1.60 -1.78 4.06; C10 -0.38 -2.26 2.29; H11 -0.16 -2.92 3.15; H12 -1.40 -1.89 2.45; H13 -0.15 -3.52 1.52; Ru(s) 0.92 -0.52 0.14; Ru(s) -0.76 -2.86 0.13"}}, "notes": ["No barrier was sought between the gas and its adsorbed state."], "run_times": ["a search for a fragment's poses with the learned potential PET-MAD (77 atoms): 425 s on 16 vCPUs (Intel Xeon).", "a search for a step's saddles with the learned potential PET-MAD (77 atoms): 734 s on 16 vCPUs (AMD EPYC).", "rev-vdW-DF2 search for a saddle and its ends in our DFT code, with the learned potential PET-MAD choosing the steps (77 atoms): 539 s on 16 vCPUs (AMD EPYC).", "rev-vdW-DF2 relaxation of a slab in our DFT code (64 atoms): 22 s on 16 vCPUs (AMD EPYC).", "rev-vdW-DF2 single point on a slab in our DFT code, with a search for lower electronic states, 3 runs (64 to 77 atoms): 15 to 615 s each on 16 vCPUs (AMD EPYC, Intel Xeon).", "r²SCAN+rVV10 single point on a slab in our DFT code, with a search for lower electronic states, 2 runs (64 to 77 atoms): 100 to 202 s each on 16 vCPUs (AMD EPYC, Intel Xeon).", "optB88-vdW single point on a slab in our DFT code, with a search for lower electronic states, 2 runs (64 to 77 atoms): 29 to 59 s each on 16 vCPUs (AMD EPYC, Intel Xeon).", "RPBE single point on a slab in our DFT code, with a search for lower electronic states, 2 runs (64 to 77 atoms): 24 to 31 s each on 16 vCPUs (AMD EPYC, Intel Xeon).", "searches for saddles and their ends with a learned potential, and not DFT (77 atoms): 16 s on one shared H100.", "rev-vdW-DF2 force constants of an adsorbate by finite differences in our DFT code, 3 runs (77 atoms): 259 to 1,260 s each on 16 vCPUs (Intel Xeon)."]}